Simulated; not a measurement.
{"formula": "K2NiH6", "space_group": "Fm-3m", "property": "orbital make-up of the electronic states", "method": {"name": "r²SCAN, with Löwdin's projections of the states", "program": "our DFT code", "known_error": "In our tests on 61 crystals, our DFT code and VASP agreed within 0.05 eV on a centre and 1 point on a share nine times in ten, but another choice of orbitals often changes a share by 10 to 60% of itself, and typically moves a centre by 0.1 eV, or by 0.3 for an early metal's d and 0.7 for a metal's p."}, "notes": ["Our DFT code projects the states on free atoms' orbitals, made orthogonal by Löwdin's method, and our own script averages over energy, so counts and shares are approximate.", "A shell's centre is the mean energy of the middle 80% of its filled states, over all its element's atoms, and its marks are the means around their 10% and 90% points. Its count includes its share of the bonds, so a formally empty shell has one too.", "Energies are from the valence-band top, and states are counted down to −12 eV, or −17 for K 3p. A shell may have gaps between its marks, so its centre is a mean and needn't be a level. Weight in a distant band can pull a mark far out, and the centre too.", "The shares of the highest filled and the lowest empty state are means over any states that are degenerate with them. Those within 0.3 eV can differ, since a flatter band nearby can outweigh that state.", "The rest of the states lies in shells that aren't named, such as most elements' outer s, or in no orbital, as between the atoms. Most metals' empty p shells aren't projected on, so their neighbours' counts and shares take in part of that weight.", "The remaining notes are on the crystal's structure and ground state.", "The gap in r²SCAN is typically 20 to 30% too narrow, by our tests."], "structure": {"cell": {"a": 7.924}, "sites": [["K", "8c", 0.25, 0.25, 0.25], ["Ni", "4a", 0, 0, 0], ["H", "24e", 0.1889, 0, 0]], "relaxed_in": "r²SCAN", "starting_structure": "a calculated one, made by putting other elements into a structure from the Materials Project or the Crystallography Open Database and relaxing it with the learned potential PET-OMat"}, "values": {"filled_shells": {"K 3p": {"electrons_per_atom": 6.0, "centre_eV": -11.53, "lower_mark_eV": -11.6, "upper_mark_eV": -11.4}, "Ni 3d": {"electrons_per_atom": 8.7, "centre_eV": -0.59, "lower_mark_eV": -2.2, "upper_mark_eV": 0.0}, "H 1s": {"electrons_per_atom": 1.3, "centre_eV": -1.08, "lower_mark_eV": -4.1, "upper_mark_eV": -0.2}}, "shares_within_0.3_eV_of_the_valence_band_top_percent": {"Ni 3d": 69, "H 1s": 29, "the rest": 2}, "shares_within_0.3_eV_of_the_conduction_band_bottom_percent": {"H 1s": 52, "Ni 3d": 27, "the rest": 21}, "shares_of_the_highest_filled_state_percent": {"Ni 3d": 99, "the rest": 1}, "shares_of_the_lowest_empty_state_percent": {"H 1s": 52, "Ni 3d": 27, "the rest": 20}}, "ground_state": {"method": "r²SCAN", "program": "our DFT code", "energy_above_hull_meV_per_atom": 0, "magnetic_order": "none"}, "notes_on_the_results": {"notes": ["The highest energy at which K 3p holds most of the states is −11.40 eV, and the next band begins 6.60 eV above that.", "The remaining notes are on the crystal's structure and ground state.", "The crystal's relaxation began in space group I4/mmm with 9 atoms in the primitive cell, and ended within 0.03 Å of the higher symmetry of space group Fm-3m."]}, "run_times": {"this_property": ["Our DFT code, r²SCAN single point with density of states (9 atoms, 7×7×7 k-mesh, 14×14×14 k-mesh for the density of states): 5 s on 16 vCPUs (Intel Xeon)."]}}